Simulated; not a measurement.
{"formula": "Mg3(PO4)2", "space_group": "P2_1/c", "property": "relaxed structure and ground state", "method": {"name": "r²SCAN+rVV10", "program": "dft", "in_general": "The crystal is relaxed with density functional theory in a plane-wave PAW code, using r²SCAN+rVV10, with spin. That is r²SCAN, a meta-GGA functional, with the nonlocal rVV10 term for dispersion forces. DFT starts from a learned potential's guess (PET-MAD or PET-OMat) where that lies near the starting structure, and from the starting structure too where the guess goes far. A few collinear magnetic orders are tried wherever a moment survives, and the relaxation keeps the starting symmetry unless such an order lowers it. All this is at 0 K, for perfectly ordered crystals, without zero-point energy, spin–orbit coupling or a Hubbard U."}, "structure": {"cell": {"a": 5.082, "b": 8.169, "c": 8.815, "beta": 121.25}, "sites": [["Mg", "2a", 0, 0, 0], ["Mg", "4e", 0.0097, 0.143, 0.6076], ["P", "4e", 0.3399, 0.6956, 0.303], ["O", "4e", 0.1861, 0.6339, 0.7412], ["O", "4e", 0.1941, 0.5751, 0.1461], ["O", "4e", 0.2651, 0.6451, 0.4445], ["O", "4e", 0.3129, 0.1991, 0.1213]], "relaxed_in": "r²SCAN+rVV10", "starting_structure": "a measured one from the Crystallography Open Database", "before_relaxation": {"space_group": "P2_1/c", "cell": {"a": 5.071, "b": 8.282, "c": 8.832, "beta": 120.93}, "sites": [["Mg", "2a", 0, 0, 0], ["Mg", "4e", 0.0175, 0.1432, 0.6095], ["P", "4e", 0.3359, 0.6946, 0.3004], ["O", "4e", 0.1878, 0.6371, 0.7408], ["O", "4e", 0.1914, 0.5759, 0.1455], ["O", "4e", 0.2599, 0.6446, 0.4411], ["O", "4e", 0.3226, 0.1995, 0.1262]]}}, "values": {"volume_Å3_per_atom": 12.03, "density_g_per_cm3": 2.79, "formation_energy_eV_per_atom": -2.889, "cohesive_energy_eV_per_atom": 5.61, "band_gap_eV": 5.88, "least_direct_gap_eV": 5.91, "magnetic_order": "none"}, "measured": ["Measured at 296 K: a = 5.071 Å, b = 8.282 Å, c = 8.832 Å and β = 120.93° (Hong et al., Acta Crystallographica C, 2010; COD 2017953). The relaxed volume is 1.7% smaller. In the measured cell, the relaxed fractional coordinates put every atom within 0.05 Å of its measured place."], "notes_on_the_results": {"notes": ["Relaxed Mg₃(PO₄)₂: space group P2_1/c, 26 atoms in the primitive cell, 12.03 Å³ per atom, 2.79 g/cm³", "Neighbours: Mg1 has 6 O (2 at 2.04 and 4 at 2.13 Å) [MgO₆ octahedron, angles 81 to 99°]. Mg2 has 5 O at 1.96 to 2.12 Å. P has 4 O (1 at 1.53, 2 at 1.54 and 1 at 1.55 Å). O1, O2, O3 and O4 have 1 P at 1.53 to 1.55 Å and 2 Mg at 1.96 to 2.13 Å. The shortest Mg–Mg distance is 2.98 Å.", "Formation energy: −2.889 eV per atom, from hcp Mg (space group P6_3/mmc), black P (space group Cmce; measured enthalpies usually start from red P or else from white P, which lies higher) and O₂ molecules.", "Cohesive energy: 5.61 eV per atom, from free atoms. The elements' own are Mg 1.82, P 3.55, O 2.85.", "Magnetism: no moments survive from a start with parallel spins.", "Band gap (r²SCAN+rVV10): 5.88 eV, indirect, from a point near k = (0, 0, 0.33) to Γ. At their nearest, the two edges' k-points lie 0.28 Å⁻¹ apart. The least direct gap is 5.91 eV, at Γ. Here k is in the reciprocal axes of the conventional cell."]}, "run_times": {"this_calculation": ["r²SCAN+rVV10 single point, 2 runs (26 atoms): 6 s (144 k-points) and 24 s (36 k-points, spin-polarised) on 16 vCPUs (AMD EPYC).", "r²SCAN+rVV10 relaxation (26 atoms, 36 k-points, 5 steps): 11 s on 16 vCPUs (Intel Xeon).", "r²SCAN+rVV10 single point with band energies, 2 runs (26 atoms, 36 k-points): 5 s (bands at 21 k-points) and 53 s (bands at 112 k-points) on 16 vCPUs (AMD EPYC).", "Together these used 26 vCPU-minutes."]}}